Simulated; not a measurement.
{"material": "amorphous Si₂₁As₁₃Se₆₆", "family": "infrared chalcogenide glasses", "design": {"base": "Se", "second": "Si", "second_percent": 21, "third": "As", "third_percent": 13, "fourth": null, "fourth_percent": 0}, "nominal_atomic_percent": {"As": 13.0, "Se": 66.0, "Si": 21.0}, "method": "One cell of this glass, which learned potentials quenched from the melt and DFT then relaxed. One cell's values scatter about the glass's. The melts were cooled under a load, which was chosen to bring six trial glasses near their measured densities. So fast a quench leaves more disorder than a real glass has, and the composition may really crystallise or unmix. VASP then calculated the cells in r²SCAN+rVV10 at one k-point, without spin. A cell counts as relaxed if no force is over 0.15 eV/Å. A learned potential proposes how the ions follow a strain or a field, and directions in which it slides are pinned. That can leave one cell's modulus a fifth too high. The moduli are Voigt's averages, an upper bound. Neighbours are counted within 0.4 Å of the sum of their covalent radii but not across four-membered rings, and their means are over the atoms. The mean bond length averages each kind of bond's median. The formation energy is from the elements' crystals and molecules, whose runs had their own cutoff and k-meshes, with no correction. The electrons' responses are plain r²SCAN's. The spectrum is of independent electrons on a finer mesh, with the empty bands raised by HSE06's shift. Tauc's line is fitted where α is 100,000 to 400,000 per cm. The index is at 1550 nm, from that spectrum alone. The index leaves out the defects' absorption, below the Tauc gap or under 0.25 eV in r²SCAN. A nearly gapless cell's index can be a fifth from the others'.", "check_against_measurements": {"summary": "Against measurements on chalcogenide films and glasses, this method's mean error, and its root-mean-square error in a change, were: density 3% low and 4% (32 cases, and 1 with no value); Young's modulus 14% low and 20% (32 cases); index 7% high and 11% (18 cases); dielectric constant κ 4% high and 24% (8 cases, and 2 with no value); Tauc gap 22% low and 29% (27 cases). Over amorphous materials of all sorts, they were 1% high and 2% for 50 bond lengths, and 1% high and 13% for 53 coordination numbers. Between like materials the Tauc gap did no better than predicting no change. There were too few cases to judge dielectric constant κ. No formation energy or thermal conductivity was compared.", "properties": {"density": {"bar": "met", "least_change_taken_as_resolved": "10%"}, "Young's modulus": {"bar": "missed, with an error in a change of 20%, against a bar of 13% and 44% for predicting no change", "least_change_taken_as_resolved": "22%"}, "refractive index": {"bar": "missed, with an error in a change of 11%, against a bar of 3.5% and 22% for predicting no change", "least_change_taken_as_resolved": "13%"}, "mean bond length": {"bar": "missed, with an error in a change of 2.7% among films, against a bar of 2% and 22% for predicting no change", "least_change_taken_as_resolved": "4%"}, "mean coordination number": {"bar": "missed, with an error in a change of 13% (15% among films), against a bar of 10% and 69% for predicting no change", "least_change_taken_as_resolved": "17%"}}, "failed": {"Tauc gap, between like materials": "an error in a change of 29%, against a bar of 9% and 24% for predicting no change"}}, "atoms_in_the_cell": {"As": 14, "Se": 67, "Si": 21}, "density_g_per_cm3": 3.673, "youngs_modulus_gpa": 14.23, "mean_coordination": 2.529, "mean_bond_length_angstrom": 2.337, "formation_energy_ev_per_atom": -0.268, "static_dielectric_constant": 7.496, "refractive_index": 2.309, "tauc_gap_ev": 1.973, "bulk_modulus_gpa": 11.884, "shear_modulus_gpa": 5.471, "electronic_dielectric_constant": 5.419, "hse06_gap_between_levels_at_gamma_ev": 1.045, "failures": [], "structure_from_the_learned_potential": {"cubic_cell_side_angstrom": 14.639, "positions_angstrom": {"As": [[1.213, 3.295, 2.53], [0.928, 6.889, 6.178], [12.828, 7.518, 1.458], [14.429, 7.932, 3.272], [3.565, 13.532, 7.75], [10.551, 2.908, 7.602], [8.666, 7.805, 6.56], [7.259, 3.174, 3.36], [0.585, 0.383, 0.3], [6.931, 6.318, 5.51], [11.022, 12.814, 13.192], [10.134, 7.191, 9.983], [5.411, 2.837, 8.627], [4.844, 12.726, 13.128]], "Se": [[12.242, 9.681, 9.136], [3.525, 3.518, 2.868], [0.398, 7.293, 8.506], [5.007, 0.478, 13.471], [3.806, 11.087, 7.683], [4.443, 5.004, 8.095], [7.502, 6.555, 3.204], [8.215, 9.774, 3.457], [7.778, 9.071, 13.514], [8.936, 9.325, 9.961], [13.371, 6.96, 5.18], [11.25, 1.514, 9.473], [2.451, 12.458, 12.74], [2.959, 5.279, 11.721], [12.471, 4.378, 7.92], [7.48, 1.286, 10.576], [2.69, 6.425, 0.754], [1.092, 10.73, 9.91], [8.708, 13.398, 4.599], [0.051, 10.558, 6.492], [5.358, 8.12, 5.722], [8.902, 12.246, 12.163], [14.235, 6.52, 12.984], [0.148, 9.736, 11.829], [9.032, 4.792, 3.461], [3.607, 12.603, 1.537], [8.827, 6.095, 8.293], [6.987, 3.583, 10.287], [7.293, 2.541, 5.763], [14.618, 2.95, 10.661], [11.903, 13.005, 7.844], [6.048, 6.024, 13.9], [9.321, 5.978, 11.951], [13.696, 10.216, 3.103], [1.027, 4.449, 6.42], [14.115, 0.906, 11.754], [8.696, 1.664, 2.227], [3.728, 8.848, 12.642], [13.044, 1.262, 0.792], [14.439, 1.109, 7.502], [5.074, 9.07, 1.536], [3.375, 1.945, 6.092], [6.799, 9.131, 7.324], [10.886, 11.798, 1.979], [10.928, 10.463, 5.525], [2.386, 10.068, 4.097], [5.377, 0.472, 3.418], [5.867, 14.09, 7.113], [0.876, 3.582, 14.278], [12.472, 12.691, 11.268], [3.953, 5.338, 4.34], [7.491, 12.917, 1.324], [6.033, 7.121, 10.561], [11.387, 9.418, 12.865], [5.499, 11.522, 4.398], [2.411, 13.508, 5.613], [1.579, 0.979, 2.495], [13.351, 13.449, 4.705], [10.76, 7.989, 2.595], [10.416, 0.515, 12.919], [12.682, 5.1, 1.615], [3.806, 1.805, 10.168], [14.538, 12.782, 0.797], [5.397, 12.971, 10.746], [11.843, 3.713, 12.905], [11.13, 1.542, 5.682], [1.344, 9.679, 0.63]], "Si": [[14.425, 9.513, 8.479], [8.781, 11.812, 2.901], [4.607, 6.759, 12.286], [11.426, 10.045, 3.318], [13.46, 4.709, 14.168], [13.233, 2.473, 8.892], [3.297, 4.226, 6.275], [7.42, 7.102, 12.409], [5.396, 0.563, 11.219], [1.899, 11.857, 0.224], [9.29, 10.005, 12.104], [1.635, 5.646, 13.532], [12.654, 0.056, 6.494], [5.518, 1.138, 5.606], [12.72, 11.754, 6.12], [3.272, 8.579, 0.199], [12.687, 10.424, 11.267], [3.482, 11.52, 5.474], [4.135, 10.729, 2.788], [7.56, 14.466, 2.974], [12.417, 1.54, 13.241]]}}, "structure_relaxed_by_dft": {"cubic_cell_side_angstrom": 14.632, "positions_angstrom": {"As": [[1.32, 3.293, 2.388], [0.913, 6.915, 6.287], [12.852, 7.475, 1.516], [14.434, 7.883, 3.34], [3.48, 13.619, 7.691], [10.518, 2.9, 7.673], [8.508, 7.904, 6.583], [7.291, 3.16, 3.295], [0.614, 0.324, 0.248], [6.924, 6.291, 5.442], [10.964, 12.816, 13.235], [10.094, 7.197, 9.916], [5.514, 2.855, 8.61], [4.846, 12.695, 13.084]], "Se": [[12.212, 9.756, 9.153], [3.613, 3.565, 2.853], [0.407, 7.388, 8.597], [5.015, 0.455, 13.453], [3.695, 11.176, 7.693], [4.638, 5.057, 8.043], [7.459, 6.529, 3.128], [8.181, 9.718, 3.398], [7.786, 9.039, 13.507], [8.876, 9.335, 9.937], [13.359, 6.936, 5.244], [11.309, 1.513, 9.519], [2.432, 12.451, 12.77], [2.961, 5.29, 11.708], [12.421, 4.397, 7.946], [7.496, 1.217, 10.538], [2.738, 6.389, 0.761], [1.07, 10.825, 9.951], [8.69, 13.349, 4.59], [0.022, 10.579, 6.485], [5.155, 7.935, 5.561], [8.856, 12.25, 12.15], [14.244, 6.493, 13.034], [0.142, 9.749, 11.844], [9.034, 4.807, 3.356], [3.687, 12.526, 1.516], [8.735, 6.114, 8.249], [7.118, 3.542, 10.264], [7.31, 2.549, 5.714], [0.045, 2.928, 10.66], [11.918, 13.018, 7.87], [6.074, 5.986, 13.894], [9.358, 5.972, 11.915], [13.676, 10.176, 3.079], [1.089, 4.511, 6.708], [14.096, 0.887, 11.704], [8.721, 1.609, 2.204], [3.738, 8.824, 12.65], [13.069, 1.222, 0.769], [14.443, 1.133, 7.46], [5.103, 9.001, 1.571], [3.4, 2.024, 6.098], [6.47, 8.982, 7.283], [10.859, 11.754, 1.962], [10.895, 10.461, 5.522], [2.366, 10.086, 4.103], [5.382, 0.479, 3.4], [5.823, 14.105, 7.088], [0.925, 3.531, 14.258], [12.473, 12.724, 11.344], [3.776, 5.457, 4.331], [7.503, 12.899, 1.29], [6.049, 7.106, 10.551], [11.347, 9.453, 12.87], [5.522, 11.474, 4.444], [2.403, 13.551, 5.516], [1.733, 0.973, 2.343], [13.288, 13.463, 4.688], [10.719, 7.971, 2.582], [10.383, 0.535, 12.957], [12.718, 5.041, 1.668], [3.853, 1.897, 10.181], [14.572, 12.744, 0.866], [5.33, 12.971, 10.693], [11.872, 3.71, 12.895], [11.058, 1.53, 5.737], [1.365, 9.627, 0.671]], "Si": [[14.406, 9.603, 8.511], [8.751, 11.764, 2.883], [4.638, 6.744, 12.282], [11.401, 10.017, 3.313], [13.477, 4.669, 14.209], [13.267, 2.495, 8.885], [3.338, 4.304, 6.319], [7.444, 7.07, 12.394], [5.387, 0.572, 11.194], [1.929, 11.807, 0.261], [9.257, 10.011, 12.078], [1.667, 5.635, 13.537], [12.636, 0.074, 6.499], [5.524, 1.167, 5.584], [12.677, 11.765, 6.119], [3.303, 8.555, 0.221], [12.679, 10.454, 11.295], [3.469, 11.551, 5.456], [4.167, 10.676, 2.825], [7.559, 14.427, 2.964], [12.409, 1.529, 13.221]]}}, "run_times": ["melt and quench on a learned NEP in LAMMPS, and an anneal on PET-MAD-S 1.6, 6 runs (98 to 102 atoms): 1,223 to 1,292 s each on 4 vCPUs (AMD EPYC).", "r²SCAN+rVV10 relaxation in VASP, 6 runs (98 to 102 atoms): 583 to 921 s each on 16 vCPUs (AMD EPYC, Intel Xeon).", "r²SCAN response to a field in VASP, 4 runs (98 to 102 atoms): 1,661 to 3,003 s each on 16 vCPUs (AMD EPYC, Intel Xeon).", "r²SCAN+rVV10 force constants in VASP, 4 runs (98 to 102 atoms): 415 to 853 s each on 16 vCPUs (AMD EPYC, Intel Xeon).", "r²SCAN+rVV10 elastic constants in VASP, 3 runs (98 to 102 atoms): 841 to 1,149 s each on 16 vCPUs (AMD EPYC).", "HSE06 levels in VASP, 4 runs (98 to 102 atoms): 137 to 297 s each on 16 vCPUs (AMD EPYC, Intel Xeon).", "r²SCAN optical spectrum in VASP, 4 runs (98 to 102 atoms): 418 to 819 s each on 16 vCPUs (AMD EPYC, Intel Xeon).", "r²SCAN+rVV10 elastic constants in VASP, with no result, 3 runs: 858 to 1,093 s each on 16 vCPUs (AMD EPYC, Intel Xeon)."]}